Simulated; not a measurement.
{"formula": "NiPO4", "space_group": "P2_1/c", "property": "orbital make-up of the electronic states", "method": {"name": "r²SCAN+U (U = 2.4 eV on Ni), with Löwdin's projections of the states", "program": "our DFT code", "known_error": "In our tests on eleven compounds of Cr to Ni, VASP's U, which acts on other orbitals than our DFT code's, gave the d states 1 to 9 points more of the valence edge, in one made the lowest empty state another band's, and moved the d states' centre up by up to 0.4 eV and the anion's p down by up to 0.6 in the five where those were compared, while another choice of orbitals often changes a share by 10 to 60% of itself."}, "notes": ["Our DFT code projects the states on free atoms' orbitals, made orthogonal by Löwdin's method, and our own script averages over energy, so counts and shares are approximate.", "A shell's centre is the mean energy of the middle 80% of its filled states, over all its element's atoms, and its marks are the means around their 10% and 90% points. Its count includes its share of the bonds, so a formally empty shell has one too.", "What a shell has below the lowest energy that is counted, as in the 2s bands of N, O and F, is left out, so its count can be short.", "Energies are from the valence-band top, and states are counted down to −12 eV. A shell may have gaps between its marks, so its centre is a mean and needn't be a level. Weight in a distant band can pull a mark far out, and the centre too.", "The U lowers the filled states of the shell that it acts on and raises the empty ones, so these figures depend on its size.", "The shares of the highest filled and the lowest empty state are means over any states that are degenerate with them. Those within 0.3 eV can differ, since a flatter band nearby can outweigh that state.", "The rest of the states lies in shells that aren't named, such as most elements' outer s, or in no orbital, as between the atoms. Most metals' empty p shells aren't projected on, so their neighbours' counts and shares take in part of that weight.", "The remaining notes are on the crystal's structure and ground state.", "In our tests on oxides, the gap in r²SCAN with a U missed measured ones by 0.5 eV on average, and was about as often too wide as too narrow.", "r²SCAN+U can choose the wrong magnetic order, or give one to a crystal that really has none."], "caution": "The crystal's structure or ground state is in some doubt; see the notes after the results.", "structure": {"cell": {"a": 4.985, "b": 9.984, "c": 8.689, "beta": 122.1}, "sites": [["Ni", "4e", 0.1673, 0.1722, 0.4654], ["P", "4e", 0.1275, 0.6012, 0.8031], ["O", "4e", 0.1275, 0.6506, 0.9706], ["O", "4e", 0.092, 0.0523, 0.2866], ["O", "4e", 0.1451, 0.1592, 0.8761], ["O", "4e", 0.4438, 0.645, 0.8266]], "relaxed_in": "r²SCAN+U (U = 2.4 eV on Ni)", "starting_structure": "a calculated one from the Alexandria database"}, "values": {"filled_shells": {"Ni 3d": {"electrons_per_atom": 7.8, "centre_eV": -4.41, "lower_mark_eV": -7.1, "upper_mark_eV": -1.3}, "P 3p": {"electrons_per_atom": 1.0, "centre_eV": -4.94, "lower_mark_eV": -6.8, "upper_mark_eV": -2.3}, "O 2p": {"electrons_per_atom": 5.0, "centre_eV": -2.78, "lower_mark_eV": -6.7, "upper_mark_eV": -0.4}}, "shares_within_0.3_eV_of_the_valence_band_top_percent": {"O 2p": 88, "Ni 3d": 10, "the rest": 1}, "shares_within_0.3_eV_of_the_conduction_band_bottom_percent": {"Ni 3d": 70, "O 2p": 25, "P 3p": 1, "the rest": 4}, "shares_of_the_highest_filled_state_percent": {"O 2p": 84, "Ni 3d": 14, "the rest": 1}, "shares_of_the_lowest_empty_state_percent": {"Ni 3d": 72, "O 2p": 20, "P 3p": 2, "the rest": 5}}, "ground_state": {"method": "r²SCAN+U", "program": "our DFT code", "energy_above_hull_meV_per_atom": 207, "magnetic_order": "antiferromagnetic"}, "notes_on_the_results": {"notes": ["The remaining notes are on the crystal's structure and ground state.", "Another structure of this formula, one from the Materials Project in space group P2_1/m, lies 83 meV per atom below the crystal.", "The electrons with a U may settle in several states, and this is the lowest that a search found in this cell."]}, "run_times": {"this_property": ["Our DFT code, r²SCAN+U single point with density of states (24 atoms, 60 k-points, 528-point k-mesh for the density of states, spin-polarised): 4.9 min on 16 vCPUs (Intel Xeon)."]}}